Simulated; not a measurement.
{"formula": "Ca2IrZn3", "space_group": "R-3m", "property": "orbital make-up of the electronic states", "method": {"name": "r²SCAN, with Löwdin's projections of the states", "program": "our DFT code", "known_error": "In our tests on 61 crystals, our DFT code and VASP agreed within 0.05 eV on a centre and 1 point on a share nine times in ten, but another choice of orbitals often changes a share by 10 to 60% of itself, and typically moves a centre by 0.1 eV, or by 0.3 for an early metal's d and 0.7 for a metal's p."}, "notes": ["Our DFT code projects the states on free atoms' orbitals, made orthogonal by Löwdin's method, and our own script averages over energy, so counts and shares are approximate.", "A shell's centre is the mean energy of the middle 80% of its filled states, over all its element's atoms, and its marks are the means around their 10% and 90% points. Its count includes its share of the bonds, so a formally empty shell has one too.", "In our tests against measurement (in arXiv:1505.05245 and arXiv:2007.11150), r²SCAN put the d states of Zn and Cd 1.6 to 3.2 eV too high.", "Energies are from the Fermi level, and states are counted down to −12 eV, or −17 for Zn 3d. A shell may have gaps between its marks, so its centre is a mean and needn't be a level. Weight in a distant band can pull a mark far out, and the centre too.", "Densities of states are of both spins, and are converged to about 5%, except beside narrow peaks and in dips. Those at the Fermi level are averaged over about 0.1 eV, so beside a steep edge they take in its tail.", "The empty d shell of Ca is projected on for the shares, and not for the counts.", "The d shell of Ca is wide enough to take in part of the neighbours' states, so its weight at the Fermi level can be too high.", "These states are calculated without spin–orbit coupling, which would split Ir 5d."], "caution": "Some of these results are doubtful; see the notes after them.", "values": {"filled_shells": {"Ir 5d": {"electrons_per_atom": 8.6, "centre_eV": -2.48, "lower_mark_eV": -4.0, "upper_mark_eV": -1.5}, "Zn 3d": {"electrons_per_atom": 10.0, "centre_eV": -7.48, "lower_mark_eV": -7.9, "upper_mark_eV": -7.1}}, "states_at_the_fermi_level_per_eV_per_atom": 0.58, "mean_states_per_eV_per_atom_in_ranges_from_the_fermi_level": {"−1.5 to 0 eV": 0.38, "−0.3 to 0 eV": 0.54, "0 to 0.3 eV": 0.59, "0 to 1.5 eV": 0.49}, "shares_at_the_fermi_level_percent": {"Ca 3d": 38, "Ir 5d": 17, "Zn 3d": 1, "the rest": 44}, "states_at_the_fermi_level_per_eV_per_atom_of_its_element": {"Ca 3d": 0.67, "Ir 5d": 0.59, "Zn 3d": 0.011}}, "structure": {"cell": {"a": 5.397, "c": 13.117}, "sites": [["Ca", "6c", 0, 0, 0.3714], ["Ir", "3a", 0, 0, 0], ["Zn", "9d", 0.5, 0, 0.5]], "relaxed_in": "r²SCAN", "starting_structure": "a calculated one, made by putting other elements into a structure from the Materials Project or the Crystallography Open Database and relaxing it with the learned potential PET-OMat"}, "ground_state": {"method": "r²SCAN", "program": "our DFT code", "energy_above_hull_meV_per_atom": 27, "magnetic_order": "none"}, "notes_on_the_results": {"notes": ["Within 1.5 eV of the Fermi level the density of states, per eV and atom and averaged over about 0.1 eV, is highest (0.60) at +0.15 eV. Within 1.5 eV of the Fermi level it is lowest (0.28) at −0.95 eV.", "The rest of the states lies in shells that aren't named, such as most elements' outer s, or in no orbital, as between the atoms. At the Fermi level it is so large that the named shells are a poor description. Most metals' empty p shells aren't projected on, so their neighbours' counts and shares take in part of that weight.", "The remaining notes are on the crystal's structure and ground state.", "The crystal lies 27 meV per atom above another structure of this formula, one from Alexandria in space group P6_3/mmc."]}, "run_times": {"this_property": ["Our DFT code, r²SCAN single point with density of states, 2 runs (6 atoms, 8×8×8 k-mesh, 15×15×15 k-mesh for the density of states): 11 to 13 s each on 16 vCPUs (AMD EPYC).", "Of these, the runs added for the analysis of the shells (methods run: r²SCAN) used 3.5 vCPU-minutes.", "Of these, the runs added for the analysis of the Fermi level (methods run: r²SCAN) used 2.9 vCPU-minutes.", "A calculation may also rest on runs that weren't added for it."]}}